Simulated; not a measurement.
{"formula": "Ca4TcN5", "space_group": "I4", "property": "Bader charges", "method": {"name": "r²SCAN, with Bader's analysis of the density", "program": "our DFT code", "known_error": "In our tests on over 100 crystals, our DFT code's and VASP's mean charges of an element differed by 0.01 e in the median, and by about 0.3 e at most, in perchlorates, where our DFT code's match a calculation with all the electrons."}, "notes": ["Sites are numbered by element in the order of the structure's list, and are given only where an element's atoms differ by 0.05 e or more.", "A Bader charge is not an oxidation state: in a salt it's usually smaller, and in an alloy it also counts how the atoms share the space.", "Our own script averages the atoms' charges, and gives any maximum of the density on a bond between two like atoms of a non-metal or metalloid to those atoms.", "The remaining notes are on the crystal's structure and ground state.", "The gap in r²SCAN is typically 20 to 30% too narrow, by our tests."], "values": {"mean_charges_e": {"Ca": 1.44, "Tc": 1.97, "N": -1.55}, "charges_of_unlike_sites_e": {"N1": -1.31, "N2": -1.61}, "mean_basin_volumes_Å3": {"Ca": 12.0, "Tc": 11.2, "N": 15.8}}, "structure": {"cell": {"a": 7.4, "c": 5.04}, "sites": [["Ca", "8c", 0.1062, 0.3015, 0], ["Tc", "2a", 0, 0, 0.435], ["N", "2a", 0, 0, 0.0847], ["N", "8c", 0.0825, 0.2546, 0.5065]], "relaxed_in": "r²SCAN", "starting_structure": "a calculated one from the Alexandria database"}, "ground_state": {"method": "r²SCAN", "program": "our DFT code", "energy_above_hull_meV_per_atom": 1, "magnetic_order": "none"}, "run_times": {"this_property": ["Our DFT code, r²SCAN single point with Bader charges (10 atoms, 320 k-points): 21 s on 4 vCPUs (Intel Xeon)."]}}